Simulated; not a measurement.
{"formula": "Sc4MgIr2Ga", "space_group": "R-3m", "property": "relaxed structure and formation energy", "method": {"name": "r²SCAN", "program": "dft", "known_error": "On alloys and other crystals with few anions or none in our tests, it missed measured formation enthalpies by 0.05 eV per atom and volumes by 1.5% on average. Its competing phases and elements may have used any of our builds. Put on one zero, their energies agreed within 0.13 meV per atom in nine of ten, but about one magnetic run in fifty ended in another state."}, "notes": ["A learned potential took the relaxation's first steps, and DFT finished it. No distortion of lower symmetry was looked for, except any that an order of spins or orbitals brings, so the crystal may be unstable against one.", "The values with spin–orbit coupling rest on a further run, with no atom moved. All the others leave it out.", "The hull is built from a list of measured and predicted phases of these elements, in the same method. Most of those were relaxed by a learned potential and then loosely by DFT, which in a few left the potential's cell as it was.", "In our tests the cohesive energies of 22 transition metals missed by 0.4 eV per atom on average, and a compound carries its elements' errors in proportion.", "The states at the Fermi level are averaged over about 0.1 eV.", "A label such as Sc1 counts that element's sites, in the structure's order.", "The formation energy is relative to hcp Sc (ferromagnetic in r²SCAN, unlike the real metal; the moments lower that metal by about 40 meV per Sc atom), hcp Mg, fcc Ir and α-Ga.", "Our list of phases has no other structure of this formula, so none was compared."], "structure": {"cell": {"a": 4.661, "c": 22.98}, "sites": [["Sc", "6c", 0, 0, 0.1269], ["Sc", "6c", 0, 0, 0.3772], ["Mg", "3a", 0, 0, 0], ["Ir", "6c", 0, 0, 0.2526], ["Ga", "3b", 0, 0, 0.5]], "relaxed_in": "r²SCAN", "before_relaxation": {"source": "a calculated one from the Alexandria database", "space_group": "R-3m", "cell": {"a": 4.683, "c": 23.099}, "sites": [["Sc", "6c", 0, 0, 0.1268], ["Sc", "6c", 0, 0, 0.3771], ["Mg", "3a", 0, 0, 0], ["Ir", "6c", 0, 0, 0.2529], ["Ga", "3b", 0, 0, 0.5]]}}, "values": {"formation_energy_eV_per_atom": -0.749, "energy_above_hull_meV_per_atom": 49, "cohesive_energy_eV_per_atom": 5.11, "band_gap_eV": 0.0, "states_at_fermi_level_per_eV_per_atom": 0.53, "unenhanced_sommerfeld_coefficient_mJ_per_K2_per_mol_of_atoms": 1.25, "density_g_per_cm3": 7.58, "volume_Å3_per_atom": 18.02, "magnetic_order": "none", "formation_energy_with_spin_orbit_eV_per_atom": -0.747, "band_gap_with_spin_orbit_eV": 0.0, "states_at_fermi_level_with_spin_orbit_per_eV_per_atom": 0.52, "dimensions_of_bonding": 3, "is_polar": false, "nearest_neighbours_Å": {"Sc–Ga": 2.82, "Sc–Ir": 2.82, "Sc–Mg": 2.87}, "neighbours": {"Sc1": "3 Ga at 2.84 Å, 4 Ir at 2.89 Å, 1 Mg at 2.92 Å and 6 Sc (3 at 3.25 and 3 at 3.30 Å)", "Sc2": "4 Ir (3 at 2.82 and 1 at 2.86 Å), 1 Ga at 2.82 Å, 3 Mg at 2.87 Å and 6 Sc (3 at 3.30 and 3 at 3.36 Å)", "Mg": "8 Sc (6 at 2.87 and 2 at 2.92 Å) and 6 Ir at 3.27 Å", "Ir": "8 Sc (3 at 2.82, 1 at 2.86 and 4 at 2.89 Å), 3 Mg at 3.27 Å and 3 Ga at 3.34 Å", "Ga": "8 Sc (2 at 2.82 and 6 at 2.84 Å) and 6 Ir at 3.34 Å"}, "lowest_mixture_of_other_formulas": [{"formula": "Sc4MgIr3", "space_group": "R-3m", "share_of_atoms": 0.667, "formation_energy_eV_per_atom": -0.906, "structure_is_by_analogy": true}, {"formula": "Sc3Ga2", "space_group": "I4/mcm", "share_of_atoms": 0.208, "formation_energy_eV_per_atom": -0.643, "structure_is_from": "the Materials Project"}, {"formula": "ScMgGa", "space_group": "P6_3/mmc", "share_of_atoms": 0.125, "formation_energy_eV_per_atom": -0.482, "structure_is_from": "OQMD"}], "energy_above_that_mixture_meV_per_atom": 49}, "notes_on_the_results": {"notes": ["No lower state came from starting with parallel or opposed spins."]}, "run_times": {"relaxation_and_ground_state": ["The learned potential PET-MAD, first guess at the structure, which DFT may not use (8 atoms): 17 s on 4 vCPUs (Intel Xeon).", "r²SCAN single point, 11 runs: from 6 s (8 atoms, 64 k-points, spin-polarised) to 26 s (16 atoms, 128 k-points, spin-polarised, light settings) on 4 vCPUs (AMD EPYC), summing to 2.7 min.", "r²SCAN relaxation (8 atoms, 256 k-points, 5 steps): 14 s on 4 vCPUs (AMD EPYC).", "r²SCAN single point with band energies (8 atoms, 338 k-points, bands at 154 k-points): 17 s on 4 vCPUs (AMD EPYC).", "r²SCAN single point with density of states (8 atoms, 196 k-points, 1,568-point k-mesh for the density of states): 13 s on 4 vCPUs (AMD EPYC).", "r²SCAN+SOC single point with density of states (8 atoms, 196 k-points, 1,568-point k-mesh for the density of states): 20 s on 16 vCPUs (AMD EPYC).", "Together these used 20 vCPU-minutes."]}}